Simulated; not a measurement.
{"formula": "Na3CrNp2N6", "space_group": "C2/m", "property": "effective masses", "method": {"name": "r²SCAN without spin–orbit coupling or phonons, as the bare bands' conductivity masses, averaged over each edge's carriers at 300 K", "program": "The DFT code and BoltzTraP2 26.3.1", "known_error": "We have no test on magnets or on bands as narrow as its electrons', whose masses depend strongly on the functional, and whose real carriers often hop as small polarons."}, "notes": ["A carrier's mass is the harmonic mean over directions.", "The distance to the next band is the least at one k-point, among the states within 0.1 eV of the edge.", "A density-of-states mass is that of one band with both spins which would hold as many carriers.", "The moments are held in their order, which a real crystal may have lost at 300 K. Another order, even of nearly the same energy, can halve or double a heavy mass.", "In reality an actinide's 5f bands are much changed by spin–orbit coupling and by correlation, which are left out, so the figures for any edge that is made of them are only a rough guide.", "Coordinates of k are in the reciprocal axes of the conventional cell.", "The remaining notes are on the crystal's structure and ground state.", "A partly filled 5f shell has several states in r²SCAN, and a calculation can end in one that is up to 0.1 eV per atom above the lowest, with another gap and another ranking of the magnetic orders.", "The ground state's moments on neptunium are the spins alone, without the orbital moments that spin–orbit coupling brings. The real moments on neptunium, and their order, may be quite different, or they may vanish.", "r²SCAN puts the filled 5f levels of neptunium too high and the empty ones too low, so the real gap may be much wider than r²SCAN's.", "r²SCAN can choose the wrong magnetic order, or give one to a crystal that really has none."], "caution": "Some of these results are doubtful; see the notes after them.", "structure": {"cell": {"a": 5.678, "b": 9.885, "c": 5.894, "beta": 108.32}, "sites": [["Na", "2a", 0, 0, 0], ["Na", "4g", 0, 0.3418, 0], ["Cr", "2d", 0, 0.5, 0.5], ["Np", "4h", 0, 0.1665, 0.5], ["N", "4i", 0.2298, 0, 0.6876], ["N", "8j", 0.2293, 0.3341, 0.6875]], "relaxed_in": "r²SCAN", "starting_structure": "a calculated one from the Alexandria database"}, "values": {"electron_mass_mₑ": 4.7, "electron_masses_by_direction_mₑ": {"at 3° from a": 3.2, "along b": 3.7, "at 3° from the normal to the ab plane": 16}, "electron_density_of_states_mass_mₑ": 3.1, "effective_density_of_conduction_states_at_300_K_per_cm3": 1.4e+20, "conduction_bottom_at": "Γ", "distance_to_the_next_conduction_band_of_its_spin_eV": 0.0, "distance_to_the_conduction_bottom_of_the_other_spin_eV": 0.57, "hole_mass_mₑ": 1.3, "hole_masses_by_direction_mₑ": {"at 9° from the normal to the bc plane": 0.9, "along b": 0.97, "at 9° from c": 9.3}, "hole_density_of_states_mass_mₑ": 1.9, "effective_density_of_valence_states_at_300_K_per_cm3": 6.7e+19, "valence_top_at": "near k = (0.68, 0, −0.46)", "distance_to_the_next_valence_band_of_its_spin_eV": 0.26, "distance_to_the_valence_top_of_the_other_spin_eV": 0.55}, "ground_state": {"method": "r²SCAN", "program": "dft", "energy_above_hull_meV_per_atom": 40, "magnetic_order": "ferromagnetic", "kind_of_order_is_decided_in_this_method": false}, "notes_on_the_results": {"notes": ["HSE06 puts the conduction bottom at zone-boundary point k = (0, 0, 0.5), so the electrons' masses may differ from these.", "The gap of these bands, 0.87 eV, is well under HSE06's, 1.53, so their edges may be other states than the real ones, or have other shapes.", "The remaining notes are on the crystal's structure and ground state.", "The magnetic order is undecided, since the lowest states are too close to rank with confidence.", "The gap depends on the order: in r²SCAN and on the same k-points, another state, with opposed spins and no net moment, has a gap that is 0.09 eV wider."]}, "run_times": {"this_property": ["r²SCAN single point with band energies, 6 runs (12 atoms, 294 k-points, spin-polarised): from 36 s (bands at 1 k-point) to 77 s (bands at 288 k-points) on 16 vCPUs (Intel Xeon), summing to 5.6 min.", "BoltzTraP2, band interpolation and Boltzmann transport (12 atoms, 8 bands, 623 irreducible k-points): 16 s on 4 vCPUs (AMD EPYC).", "Together these used 90 vCPU-minutes."]}}